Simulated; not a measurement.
{"formula": "Mg6NiMnO8", "space_group": "P4/mmm", "property": "relaxed structure and formation energy", "method": {"name": "r²SCAN+U (U = 2.4 eV on Ni and 1.7 eV on Mn)", "program": "dft", "known_error": "On oxides and halides with a U in our tests, it missed measured formation enthalpies by 0.03 eV per atom and volumes by 1% on average. Its competing phases and elements may have used any of our builds. Put on one zero, their energies agreed within 0.13 meV per atom in nine of ten, but about one magnetic run in fifty ended in another state."}, "notes": ["A learned potential took the relaxation's first steps, and DFT finished it. No distortion of lower symmetry was looked for, except any that an order of spins or orbitals brings, so the crystal may be unstable against one.", "The hull is built from a list of measured and predicted phases of these elements, in the same method. Most of those were relaxed by a learned potential and then loosely by DFT, which in a few left the potential's cell as it was.", "The energies of the metals with a U, and of O₂, F₂ and Cl₂, each have a shift that is fitted to measured formation enthalpies.", "A label such as Mg1 counts that element's sites, in the structure's order.", "The formation energy is relative to hcp Mg, Ni's fitted energy, Mn's fitted energy and O₂'s fitted energy.", "In our tests on oxides, the gap in r²SCAN with a U missed measured ones by 0.5 eV on average, and was about as often too wide as too narrow.", "r²SCAN+U can choose the wrong magnetic order, or give one to a crystal that really has none."], "caution": "Some of these results are doubtful; see the notes after them.", "values": {"formation_energy_eV_per_atom": -2.673, "energy_above_hull_meV_per_atom": 20, "band_gap_eV": 2.09, "density_g_per_cm3": 4.22, "volume_Å3_per_atom": 9.54, "magnetic_order": "antiferromagnetic", "kind_of_order_is_decided_in_this_method": true, "net_moment_μB_per_formula_unit": 0.0, "dimensions_of_bonding": 3, "is_polar": false, "nearest_neighbours_Å": {"Mg–O": 2.05, "Mn–O": 2.12, "Ni–O": 2.12}, "neighbours": {"Mg1, Mg2 and Mg3": "6 O at 2.05 to 2.13 Å [MgO₆ octahedron]", "Ni": "6 O at 2.12 Å [NiO₆ octahedron]", "Mn": "6 O (4 at 2.12 and 2 at 2.19 Å) [MnO₆ octahedron]", "O1": "2 Ni at 2.12 Å, 2 Mn at 2.12 Å and 2 Mg at 2.13 Å", "O2": "6 Mg (2 at 2.11 and 4 at 2.12 Å)", "O3": "1 Ni at 2.12 Å and 5 Mg at 2.12 Å", "O4": "5 Mg (1 at 2.05 and 4 at 2.12 Å) and 1 Mn at 2.19 Å"}, "shortest_distances_of_other_pairs_Å": {"Mg–Mg": 2.99, "Ni–Mn": 3.0, "Mg–Ni": 3.0, "Mg–Mn": 3.0}, "lowest_mixture_of_other_formulas": [{"formula": "MgO", "space_group": "Fm-3m", "share_of_atoms": 0.5, "formation_energy_eV_per_atom": -3.047, "structure_is_from": "the Materials Project"}, {"formula": "Mg3NiO4", "space_group": "Pm-3m", "share_of_atoms": 0.333, "formation_energy_eV_per_atom": -2.607, "structure_is_from": "the Materials Project"}, {"formula": "Mn3O4", "space_group": "I4_1/amd", "share_of_atoms": 0.146, "formation_energy_eV_per_atom": -2.061}, {"formula": "Ni", "share_of_atoms": 0.021}], "energy_above_that_mixture_meV_per_atom": 20}, "structure": {"cell": {"a": 4.243, "c": 8.473}, "sites": [["Mg", "1a", 0, 0, 0], ["Mg", "1c", 0.5, 0.5, 0], ["Mg", "4i", 0, 0.5, 0.249], ["Ni", "1b", 0, 0, 0.5], ["Mn", "1d", 0.5, 0.5, 0.5], ["O", "2e", 0, 0.5, 0.5], ["O", "2f", 0, 0.5, 0], ["O", "2g", 0, 0, 0.2501], ["O", "2h", 0.5, 0.5, 0.2419]], "relaxed_in": "r²SCAN+U (U = 2.4 eV on Ni and 1.7 eV on Mn)", "before_relaxation": {"source": "a calculated one from the Materials Project", "space_group": "P4/mmm", "cell": {"a": 4.294, "c": 8.56}, "sites": [["Mg", "1a", 0, 0, 0], ["Mg", "1c", 0.5, 0.5, 0], ["Mg", "4i", 0, 0.5, 0.2493], ["Ni", "1b", 0, 0, 0.5], ["Mn", "1d", 0.5, 0.5, 0.5], ["O", "2e", 0, 0.5, 0.5], ["O", "2f", 0, 0.5, 0], ["O", "2g", 0, 0, 0.251], ["O", "2h", 0.5, 0.5, 0.2421]]}}, "notes_on_the_results": {"notes": ["Through its 6 O, Mg1 shares edges with 12 Mg, and corners with 4 Mg (Mg–O–Mg 180°) and 2 Ni. Through its 6 O, Mg2 shares edges with 12 Mg, and corners with 4 Mg (Mg–O–Mg 180°) and 2 Mn. Through its 6 O, Mg3 shares edges with 8 Mg, 2 Ni and 2 Mn, and corners with 6 Mg (Mg–O–Mg 177 to 180°). Through its 6 O, Ni shares edges with 8 Mg and 4 Mn, and corners with 2 Mg and 4 Ni (Ni–O–Ni 180°). Through its 6 O, Mn shares edges with 8 Mg and 4 Ni, and corners with 2 Mg and 4 Mn (Mn–O–Mn 180°).", "Another structure of this formula, one from the Materials Project in space group P4/mmm too but with its atoms arranged differently, lies 6 meV per atom below the crystal. That structure has a formation energy of −2.679 eV per atom and 9.5 Å³ per atom, and is listed with 16 atoms in its primitive cell. On its own mesh of k-points, that structure's gap is 2.5 eV in r²SCAN+U (a full calculation may find another magnetic order, and a gap that differs by about 1 eV).", "The lowest calculated mixture of competing phases rests on the fitted energy of Ni, with which that metal's compounds are usually off by 0.1 eV for each of its atoms, and seldom by over 0.3. Alloys and other metal-rich compounds of Ni are left out in r²SCAN+U, and one of them might lower the mixture.", "Occupations of the d shells' natural orbitals, out of 1 for each spin, with U = 1.7 eV on Mn and 2.4 eV on Ni: Ni, majority 1.00 × 4, 0.99 and minority 1.00 × 3, 0.16 × 2; Mn, majority 1.00 × 3, 0.99 × 2 and minority 0.12, 0.11, 0.04 × 3.", "Whether the band gap is direct is left open, since the calculated cell, of 32 atoms, is nearly 16 copies of a smaller one, whose bands it folds together."]}, "run_times": {"relaxation_and_ground_state": ["The learned potential PET-OMat, first guess at the structure, which DFT may not use (16 atoms): 10 s on 4 vCPUs (Intel Xeon).", "r²SCAN+U single point, 12 runs (spin-polarised): from 10 s (16 atoms, 72 k-points, light settings) to 23 s (16 atoms, 294 k-points) on 4 vCPUs (AMD EPYC), summing to 3.2 min.", "r²SCAN+U single point, 4 runs (spin-polarised): from 12 s (32 atoms, 54 k-points, light settings) to 19 s (32 atoms, 150 k-points) on 16 vCPUs (AMD EPYC), summing to 58 s.", "r²SCAN+U search for the lowest filling of the orbitals (16 atoms, 16 k-points, spin-polarised, light settings): 14 s on 4 vCPUs (AMD EPYC).", "r²SCAN+U relaxation (16 atoms, 128 k-points, spin-polarised, 5 steps): 14 s on 16 vCPUs (AMD EPYC).", "r²SCAN+U single point with band energies, 3 runs (32 atoms, 150 k-points, spin-polarised): from 27 s (bands at 18 k-points) to 50 s (bands at 95 k-points) on 16 vCPUs (AMD EPYC), summing to 1.9 min.", "Together these used 65 vCPU-minutes."]}}